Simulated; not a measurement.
{"formula": "C18H16CoN6O2S2", "space_group": "P-1", "property": "refractive index and optical absorption", "method": {"name": "r²SCAN+rVV10 by independent particles, moved to HSE06's gap, without excitons, local fields, phonons or spin–orbit coupling", "program": "dft", "known_error": "We have no test on magnets, and in our tests on 54 other crystals with direct gaps over 1.2 eV, it missed the refractive index measured below the gap by 3% on average."}, "notes": ["The onsets share the error of HSE06's gap. In our tests on 44 magnetic insulators of 3d metals, HSE06 missed the measured gap, mostly an edge of absorption, by 0.7 eV on average, and was usually too wide.", "Coordinates of k are in the reciprocal axes of the conventional cell.", "The remaining notes are on the crystal's structure and ground state.", "Without a U, the gap in r²SCAN+rVV10 of a compound with moments on an open d shell can be several times too narrow.", "r²SCAN+rVV10 can choose the wrong magnetic order, or give one to a crystal that really has none."], "caution": "Some of these results are doubtful; see the notes after them.", "structure": {"cell": {"a": 7.577, "b": 7.699, "c": 9.423, "alpha": 101.43, "beta": 99.26, "gamma": 117.08}, "sites": [["Co", "1a", 0, 0, 0], ["C", "2i", 0.0225, 0.853, 0.3955], ["C", "2i", 0.1729, 0.3798, 0.2931], ["C", "2i", 0.2087, 0.0483, 0.5067], ["C", "2i", 0.2201, 0.7612, 0.0546], ["C", "2i", 0.2492, 0.15, 0.7832], ["C", "2i", 0.3774, 0.721, 0.0977], ["C", "2i", 0.4012, 0.9188, 0.7756], ["C", "2i", 0.428, 0.115, 0.8161], ["C", "2i", 0.4318, 0.1067, 0.1761], ["O", "2i", 0.1963, 0.2122, 0.8929], ["N", "2i", 0.0946, 0.2348, 0.1847], ["N", "2i", 0.1532, 0.1149, 0.6403], ["N", "2i", 0.2454, 0.9501, 0.0915], ["H", "2i", 0.0226, 0.2734, 0.5559], ["H", "2i", 0.0586, 0.8105, 0.2917], ["H", "2i", 0.0677, 0.6409, 0.9836], ["H", "2i", 0.2517, 0.7864, 0.7108], ["H", "2i", 0.2591, 0.1717, 0.4552], ["H", "2i", 0.3367, 0.022, 0.5387], ["H", "2i", 0.3489, 0.5653, 0.062], ["H", "2i", 0.4471, 0.2574, 0.2041], ["S", "2i", 0.2797, 0.5757, 0.4429]], "relaxed_in": "r²SCAN+rVV10", "starting_structure": "a measured one from the Crystallography Open Database"}, "values": {"refractive_index_at_long_wavelengths": 1.79, "electronic_permittivity": 3.24, "refractive_index_at_589_nm": 1.84, "refractive_index_at_589_nm_by_polarisation": {"at 38° from c": 1.64, "at 26° from a": 1.83, "at 54° from c": 2.04}, "birefringence_at_long_wavelengths": 0.352, "birefringence_at_589_nm": 0.393, "abbe_number": 24, "onset_of_direct_absorption_at_1_per_μm_eV": 3.53, "onset_above_band_gap_eV": 0.52, "onset_of_direct_absorption_at_10_per_μm_eV": 5.25, "direct_absorption_at_589_nm_per_μm": 0, "efficiency_of_an_ideal_solar_cell_0.5_μm_thick_by_direct_absorption_percent": 1.4}, "ground_state": {"method": "r²SCAN+rVV10", "program": "dft", "energy_above_hull_meV_per_atom": 227, "magnetic_order": "ferromagnetic", "kind_of_order_is_decided_in_this_method": false}, "notes_on_the_results": {"notes": ["Every transition is moved up by 1.56 eV, which makes the least direct gap 3.02 eV, as in HSE06. That is also its band gap, to within 0.02 eV.", "The transition across r²SCAN+rVV10's least direct gap, at the zone-boundary point k = (0.5, −0.5, 0.5), is forbidden or nearly so: its Kane energy 2|p|²/m is under 0.01 eV. The first transition at that point whose mean Kane energy is 1 eV or more lies 2.68 eV higher.", "Direct absorption that is under 1 per μm, but can still matter in a thick piece, begins at the least direct gap of 3.02 eV.", "Some polarisation reaches 1 per μm at 3.25 eV, but from 3.30 to 3.50 eV none does, and only at 4.39 eV do they all. The first polarisation lies at 46° from c and the last at 44° from c, 76° apart. In between, the strongest absorption falls back to 0.00 per μm, at 3.41 eV.", "Up to 10 eV, the mean ε₂, smoothed, has 5 peaks, of which the lowest in energy and the most prominent are 0.79 at 3.9 eV, 4.3 at 6.4 eV, 7.7 at 7.1 eV and 2.4 at 8.1 eV.", "The mean indices, the absorption, its onsets and the efficiency are from n and k averaged over the three principal polarisations, whose permittivities are the eigenvalues of the complex tensor. The electronic permittivity is the mean of those eigenvalues in the static limit, and so needn't be the mean index squared.", "Sunlight (AM1.5G) offers 1.8 mA/cm² above the band gap of 3.01 eV, of which a film 500 nm thick on a mirror, with no reflection at its front, absorbs 0.6. With only the radiative loss of a perfect absorber with that gap, a film's efficiency would be 1.4%. That is as uncertain as the absorption near the edge.", "The shift exceeds the gap that it corrects, so the strength of the absorption near the edge is uncertain. Where that absorption is strong, the index is uncertain too, even at long wavelengths. In a magnet one shift for all transitions is crude, and those within an ion's own shell, which colour many such crystals, are missing. Local fields would lower the index and the absorption most for light polarised perpendicular to its layers. In our tests on four layered semiconductors, that index less the one within the layers was 0.2 to 0.6 too high, so a large birefringence may be half the real one, and a small one many times too small or of the wrong sign.", "A weaker band lies below the main absorption, and the onset at 1 per μm may be either's.", "The remaining notes are on the crystal's structure and ground state.", "The magnetic order is undecided, since the lowest states are too close to rank with confidence. The spins lie 7.6 Å or more apart and hardly couple, so they would be paramagnetic at all but the lowest temperatures."]}, "run_times": {"this_property": ["HSE06 single point with band energies (45 atoms, 18 k-points, bands at 7 k-points, spin-polarised): 3.0 min on 16 vCPUs (AMD EPYC).", "r²SCAN+rVV10 single point with independent-particle optics (45 atoms, 120 k-points, 116 empty bands, spin-polarised): 36 min on 16 vCPUs (AMD EPYC).", "r²SCAN+rVV10 single point with independent-particle optics (45 atoms, 120 k-points, 1 k-point for the optics, 60 empty bands, spin-polarised): 6.3 min on 32 vCPUs (AMD EPYC).", "Together these used 14 vCPU-hours."]}}